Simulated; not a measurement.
{"formula": "NaLiMgF4", "space_group": "Imma", "property": "band gap", "method": {"name": "HSE06, without phonons or spin–orbit coupling, but for the values that name the coupling", "program": "dft"}, "notes": ["Coordinates of k are in the reciprocal axes of the conventional cell."], "structure": {"cell": {"a": 6.07, "b": 6.112, "c": 8.842}, "sites": [["Na", "4e", 0, 0.25, 0.636], ["Li", "4c", 0.25, 0.25, 0.25], ["Mg", "4a", 0, 0, 0], ["F", "8h", 0, 0.0308, 0.221], ["F", "8i", 0.2143, 0.25, 0.0057]], "relaxed_in": "r²SCAN", "starting_structure": "a calculated one from the Alexandria database"}, "values": {"band_gap_eV": 8.81, "gap_type": "indirect", "valence_top_at": "zone-boundary point k = (0, 0, 1)", "conduction_bottom_at": "Γ", "least_direct_gap_eV": 8.89, "least_direct_gap_at": "Γ", "band_gap_with_spin_orbit_eV": 8.81}, "ground_state": {"method": "r²SCAN", "program": "dft", "energy_above_hull_meV_per_atom": 62, "band_gap_eV": 7.4, "magnetic_order": "none"}, "notes_on_the_results": {"notes": ["Spin–orbit coupling doesn't change the gap in r²SCAN on this structure, and so is taken not to change HSE06's."], "on_the_method": {"known_error": "In our tests on 19 halides to which it gave over 6 eV, HSE06 was 2 eV narrower than the measured gap on average."}}, "run_times": {"this_property": ["HSE06 single point with band energies (14 atoms, 3×3×3 k-mesh, bands at 5 k-points): 9 s on 16 vCPUs (Intel Xeon).", "r²SCAN+SOC single point with band energies (14 atoms, 72 k-points, with a search for the band edges over many further k-points): 10 s on 16 vCPUs (Intel Xeon).", "Together these used 5.1 vCPU-minutes.", "Of these, the runs added for a study of the band edges with spin–orbit coupling (methods run: r²SCAN+SOC) used 2.7 vCPU-minutes.", "A calculation may also rest on runs that weren't added for it."]}}